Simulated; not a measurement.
{"formula": "Ti2Sn3O10", "space_group": "Cmm2", "property": "second-order optical susceptibility", "method": {"name": "r²SCAN perturbation theory to third order, for the electrons at low frequency with the ions held", "program": "The DFT code, with our own scripts for the figures over directions", "known_error": "In our tests on 17 crystals with gaps over 1.5 eV in r²SCAN, a main entry was typically 15% from the one measured with infrared light and at worst 3 times it, in NaNO₂, and small entries were far rougher."}, "notes": ["The response has local fields but no excitons, and keeps r²SCAN's own gap, which is about 2.3 eV on its k-mesh, though a mesh can miss the band edges.", "d is half of χ⁽²⁾, in Voigt's notation with x, y and z along a, b and c. Symmetry, and Kleinman's at low frequency, gives the entries that aren't listed, and all change sign in the inverted crystal.", "A powder's d is Kurtz and Perry's root mean square over orientations, which ignores phase matching. The largest d is a size, without its sign.", "Miller's ratio is the powder's d over the cube of the mean linear susceptibility.", "Where a cation has a lone pair, as Pb, Bi and Sn can, r²SCAN can greatly overstate the polar distortion, as it did in PbTiO₃ and Sn₂P₂S₆.", "The values leave out spin–orbit coupling.", "The remaining notes are on the crystal's structure and ground state.", "The gap in r²SCAN is typically 20 to 30% too narrow, by our tests."], "values": {"powder_d_pm_per_V": 0.12, "largest_d_with_pump_and_harmonic_polarised_alike_pm_per_V": 0.21, "light_polarised_for_that_d": "at θ = 56° from z and φ = 90° from x", "d_pm_per_V": {"d32": 0.19, "d33": -0.03, "d31": -0.03}, "refractive_indices_for_light_polarised": {"along a": 2.227, "along b": 2.17, "along c": 2.331}, "miller_ratio_pm_per_V": 0.002}, "structure": {"cell": {"a": 6.634, "b": 6.643, "c": 15.552}, "sites": [["Ti", "2a", 0, 0, 0], ["Ti", "2a", 0, 0, 0.1942], ["Ti", "2a", 0, 0, 0.5923], ["Ti", "2b", 0, 0.5, 0.4989], ["Sn", "2a", 0, 0, 0.3975], ["Sn", "2a", 0, 0, 0.7962], ["Sn", "2b", 0, 0.5, 0.0977], ["Sn", "2b", 0, 0.5, 0.2973], ["Sn", "2b", 0, 0.5, 0.692], ["Sn", "2b", 0, 0.5, 0.8984], ["O", "4d", 0.297, 0, 0.1965], ["O", "4d", 0.2971, 0, 0.9987], ["O", "4d", 0.3008, 0, 0.5899], ["O", "4d", 0.3058, 0, 0.7954], ["O", "4d", 0.3085, 0, 0.4012], ["O", "4e", 0, 0.1869, 0.0973], ["O", "4e", 0, 0.1912, 0.2928], ["O", "4e", 0, 0.191, 0.6906], ["O", "4e", 0, 0.1909, 0.9018], ["O", "4e", 0, 0.1989, 0.5008]], "relaxed_in": "r²SCAN", "starting_structure": "a calculated one from the Materials Project"}, "ground_state": {"method": "r²SCAN", "program": "dft", "energy_above_hull_meV_per_atom": 32, "magnetic_order": "none"}, "run_times": {"this_property": ["r²SCAN DFPT Raman tensors and χ⁽²⁾ with their ground state (30 atoms, 50 k-points, further k-points of its own for the field's response): 9.8 min on 16 vCPUs (Intel Xeon 6975P-C)."]}}